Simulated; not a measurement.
{"formula": "Tl2TeO3", "space_group": "P2_1/c", "property": "doping limits", "method": {"name": "r²SCAN+rVV10 supercells of the charged native defects, at one k-point, corrected for their size, and set against HSE06's band edges", "program": "VASP 6.6.1, with our DFT code for the band edges and the permittivity, and pydefect 0.10.1 for the correction", "known_error": "Where two crystals' limits differed by 0.75 eV or more, the one with the lower value had reached the higher measured carrier density in 26 of 26 p-type pairs, mostly against three oxides, and 36 of 47 n-type ones, and in wide gaps the limits can be too hopeful by 0.7 eV or more."}, "notes": ["The limits are from vacancies of Tl, Te and O; the vacancy of a whole TeO₃ ion; interstitial Tl, Te and O; the antisites O on Tl, O on Te, Tl on O, Te on O, Te on Tl and Tl on Te. Net charges are in brackets, with any spin. With its electrons paired, each is taken at its usual charges, or, if it has none, at growing charges of both signs, up to one that is too great for it, and beyond 4 only as far as its ions' full charges lead. Unpaired electrons are tried where one of those states has a level for them. A listed state needn't be the defect's stable one anywhere in the gap, and at a high charge may include carriers that the host traps beside it. No molecular ion was calculated as an interstitial. The supercell has 48 atoms, and its images lie 9.6 Å apart. There, at one mean-value k-point, away from Γ, VASP relaxed 136 defect structures with PBEsol, and then, with r²SCAN+rVV10, each defect's best at each charge that it held. A relaxation stops, often at its first step in the second functional, once it is predicted to gain under 4 meV more in the first or 8 meV in the second, and that gain is counted. One that runs out of steps may have up to 50 meV left. The size correction (after Kumagai and Oba) uses a static permittivity of 17 to 20 by axis.", "A limit is the Fermi level at which the first of these native defects costs nothing, and says nothing of whether a dopant dissolves or is shallow.", "The remaining notes are on the crystal's structure and ground state.", "The gap in r²SCAN+rVV10 is typically 20 to 30% too narrow, by our tests."], "caution": "Some of these results are doubtful; see the notes after them.", "structure": {"cell": {"a": 8.877, "b": 4.824, "c": 11.693, "beta": 109.48}, "sites": [["Tl", "4e", 0.0044, 0.2348, 0.3854], ["Tl", "4e", 0.3079, 0.2305, 0.1884], ["Te", "4e", 0.3339, 0.7494, 0.4291], ["O", "4e", 0.1142, 0.7006, 0.3424], ["O", "4e", 0.3312, 0.1384, 0.4265], ["O", "4e", 0.4078, 0.6956, 0.2976]], "relaxed_in": "r²SCAN+rVV10", "starting_structure": "a calculated one from the Materials Cloud three-dimensional crystals database, as copied in the data set Massive Atomic Diversity"}, "values": {"host_band_gap_eV": 3.1, "p_type_limit_above_valence_band_eV": null, "n_type_limit_below_conduction_band_eV": 0.67, "growth_for_these_limits": "the best for each doping"}, "ground_state": {"method": "r²SCAN+rVV10", "program": "our DFT code", "energy_above_hull_meV_per_atom": 0, "magnetic_order": "none"}, "notes_on_the_results": {"notes": ["Aligned by the mean electrostatic potential, HSE06's valence-band top lies 0.28 eV below r²SCAN+rVV10's, and its conduction-band bottom 0.22 eV above r²SCAN+rVV10's, whose gap is 2.60 eV with the supercell's settings. These values leave out spin–orbit coupling, which narrows the ground state's gap by 0.10 eV. The chemical potentials are bounded by the crystal's competing phases, calculated in our DFT code with r²SCAN+rVV10 at 0 K, and by O₂ at 1000 K and 1 bar, with free energies from CODATA and the NIST-JANAF tables. Any lower form of its own formula is ignored.", "p-type limit: not settled, since the whole cell rearranged around one form of interstitial Te (4+), Te on Tl (5+) and Te on Tl (3+), which might pin first. The structures that did settle put it at 0.75 eV or more, counted from the valence-band top into the gap. With the Fermi level at that value, the O vacancy (2+) costs nothing. This is with chemical potentials, counted from the elements at 0 K, of −0.66 eV for Tl, −1.14 eV for Te and −1.23 eV for O, in equilibrium with solid Tl₆TeO₆ (structure by analogy) and solid Tl₂TeO₄ from our own calculations. The limit depends on how stable solid Tl₂TeO₄ really is, for which only a predicted structure was used.", "In that growth, with the Fermi level at the valence-band top, the formation energies, in the order in which the donors would pin it, are −1.49 eV for the O vacancy (2+), −1.52 eV for Tl on O (3+), −1.31 eV for interstitial Tl (3+), −0.86 eV for the TeO₃ vacancy (2+), −0.75 eV for Te on O (6+), 0.15 eV for interstitial Te (4+), 0.32 eV for Tl on O (2+, spin 1/2), 0.57 eV for Te on O (3+, spin 1/2), 0.27 eV for interstitial Tl (+), 0.84 eV for interstitial Te (3+, spin 1/2), 1.30 eV for Te on O (4+), 0.43 eV for the O vacancy (+, spin 1/2), 1.03 eV for Te on O (2+), 1.02 eV for the TeO₃ vacancy (+, spin 1/2), 1.52 eV for Tl on O (+), 2.40 eV for Te on O (+, spin 1/2) and 3.02 eV for O on Tl (+). Where a defect costs more at a greater charge, by these energies it never takes that charge with the Fermi level in the gap. For interstitial Te (6+), a lower form of O on Tl (+), O on Tl (3+), O on Tl (2+), O on Te (2+), O on Te (4+), a lower form of Te on O (2+), a lower form of Te on O (4+) and Te on O (5+) there is only a rough estimate from PBEsol, by which each would pin the Fermi level later. Around the O vacancy (2+), one O atom nearby moves 2.8 Å, into the empty site (so that the vacancy is then on that atom's site), and then has 1 Te at 1.85 Å.", "n-type limit: 0.67 eV, counted from the conduction-band bottom into the gap. With the Fermi level there, O on Tl (3−) costs nothing. This is in the growth that favours n-type doping most, with chemical potentials, counted from the elements at 0 K, of −0.30 eV for Tl, −0.43 eV for Te and −1.70 eV for O, in equilibrium with solid Tl₂Te from the Materials Project and solid Tl₆TeO₆ (structure by analogy). The limit depends on how stable solid Tl₆TeO₆ really is, for which only a predicted structure was used.", "In that growth, with the Fermi level at the conduction-band bottom, the formation energies, in the order in which the acceptors would pin it, are −2.02 eV for O on Tl (3−), −1.34 eV for interstitial O (2−), −1.73 eV for Tl on Te (3−), −0.56 eV for the Tl vacancy (−), −1.39 eV for the Te vacancy (4−), −0.31 eV for O on Tl (2−, spin 1/2), −0.21 eV for Tl on Te (2−, spin 1/2), −0.20 eV for the Te vacancy (3−, spin 1/2), 0.69 eV for O on Te (4−), 0.26 eV for interstitial O (−, spin 1/2), 0.99 eV for Te on O (2−), 2.05 eV for O on Te (3−, spin 1/2), 1.11 eV for Tl on Te (−), 1.45 eV for O on Tl (−), 1.48 eV for Te on O (−, spin 1/2), 3.32 eV for O on Te (2−), 1.94 eV for Tl on O (−) and 4.82 eV for O on Te (−, spin 1/2). For Tl on O (3−) there is only a rough estimate from PBEsol, by which it would pin the Fermi level later. O on Tl (3−) has 1 Te at 1.96 Å and 2 Tl at 2.45 Å, where Tl had 4 O at 2.52 to 2.86 Å (of which 4 O are now 3.98 to 5.48 Å away), and lies 2.5 Å off the site.", "HSE06 often falls short in a gap this wide. DD-RSH-CAM, a hybrid whose exact exchange follows the crystal's screening in r²SCAN, puts the band edges 3.5 eV apart, by our DFT code and without spin–orbit coupling. In oxides that is often 0.5 eV or more too wide. With its edges in place of HSE06's, the same defects would give an n-type limit of 0.83 eV. In our tests on four oxides and nitrides, published n-type limits lay within about 0.2 eV of DD-RSH-CAM's, and three p-type ones between the two hybrids'.", "Interstitial Tl (2+) is left out, since it doesn't hold that charge here, and takes electrons from the valence band or from distant atoms. O on Te (6−), O on Te (5−), Tl on O (2−), Te on O (4−) and Te on O (3−) are left out, since each doesn't hold that charge here, and gives electrons to the conduction band or to distant atoms. Whether a defect holds a charge was tested only in PBEsol or r²SCAN, so a state that is left out might be held with the Fermi level between r²SCAN's band edge and HSE06's."]}, "run_times": {"this_property": ["Our DFT code, r²SCAN single point (24 atoms, 18 k-points): 15 s on 4 vCPUs (AMD EPYC).", "Our DFT code, r²SCAN single point (24 atoms, 96 k-points): 14 s on 16 vCPUs (AMD EPYC).", "Our DFT code, r²SCAN single point with band energies, 4 runs (24 atoms, 18 k-points): from 8 s (bands at 15 k-points) to 21 s (bands at 74 k-points) on 16 vCPUs (AMD EPYC), summing to 54 s.", "Our DFT code, HSE06 single point with band energies (24 atoms, 18 k-points, bands at 2 k-points): 3.0 min on 16 vCPUs (AMD EPYC).", "Our DFT code, r²SCAN single point with band energies (24 atoms, 50 k-points, bands at 4 k-points): 27 s on 4 vCPUs (Intel Xeon Platinum 8175M).", "Our DFT code, r²SCAN DFPT Γ-point phonons, permittivity and Born charges with their ground state (24 atoms, 36 k-points, further k-points of its own for the field's response): 2.1 min on 16 vCPUs (Intel Xeon 6975P-C).", "pydefect, finite-size charge corrections, 172 runs: 2 to 3 s each on 4 vCPUs, summing to 7.7 min.", "Our DFT code, r²SCAN DFPT permittivity and Born charges with their ground state (24 atoms, 36 k-points, further k-points of its own for the field's response): 2.1 min on 4 vCPUs (Intel Xeon 6975P-C).", "Our DFT code, RPA@r²SCAN dielectric matrix at one q-point with its ground state (24 atoms, 2 k-points, 1,969 empty bands, 150 eV screening cutoff): 1.8 min on 16 vCPUs (AMD EPYC).", "Our DFT code, DD-RSH-CAM single point (24 atoms, 18 k-points): 2.0 min on 16 vCPUs (AMD EPYC).", "Our DFT code, DD-RSH-CAM's screened stand-in single point with band energies (24 atoms, 18 k-points, bands at 2 k-points): 3.2 min on 16 vCPUs (AMD EPYC).", "Its runs, timed or not, include those on the perfect crystal, and any on an element, but not those behind its hull of competing phases."]}}